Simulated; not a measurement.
{"fragment": "cyclo[C(CH2CH3)(SiI3)CHCHCHCH]", "formula": "SiC7H9I3", "face": "IrSi(011)", "about": "Part of a network of reactions for the thermal atomic layer deposition of IrSi on itself. The slab was cut from the crystal at rev-vdW-DF2's lattice (a = 5.556, b = 3.295, c = 6.265 Å), and is 7.4 Å thick, with its lowest 50% of atoms held and Si outermost. In rev-vdW-DF2 it had the lowest surface energy, by only 1 to 3%, of 38 endings of 9 low-index faces that aren't polar, each in its smallest cell, at chemical potentials midway between those of the film's equilibria with its two neighbouring solids. In rev-vdW-DF2's tests of this slab with Cl, CO and an adatom, a finer k-mesh than the energies' moved an energy of adsorption by up to 0.03 eV (1.6%), and more held layers by 0.07 eV (4.1%), where the percentages are of those energies' mean size.", "method": "Plane-wave PAW DFT. rev-vdW-DF2 made the structures and vibrations, from starts that learned potentials proposed, and r²SCAN+rVV10, optB88-vdW and RPBE are single points on those structures. optB88-vdW is close kin to rev-vdW-DF2, so their agreement shows little, and RPBE has no dispersion, so it binds large fragments too weakly. A star marks what is adsorbed. Each fragment is alone in its cell on a clean face, where a film that grows is crowded and rough. Energies are electronic, with no zero-point energy unless they say so. The slab is Ir48Si48, with its lowest 48 atoms held, in a cell of 1.57 nm² by 27.5 Å, with a dipole correction. Its k-mesh is 2×2 shifted for structures and 2×2 shifted for energies, which are extrapolated from a Gaussian smearing of 0.2 eV. Each energy had a search for lower electronic states. rev-vdW-DF2's also tested for a magnet, and the other methods have spin only where it found one. Free molecules and solids were relaxed in rev-vdW-DF2 too, in cells and meshes of their own, and each method has one cutoff for them and the slab. Atoms count as bonded within 1.22 times the sum of their covalent radii plus 0.1 Å, and hollows of different stacking aren't told apart. Wavenumbers are with the slab held still, so by the reduced mass the stretch of a bond to one of its atoms is too low, by up to about half where that atom is much the lighter.", "search": "The learned potential PET-MAD relaxed 112 starts, which were made by bringing the free molecule down onto the face, so a form that lies behind a barrier isn't among them. It then tried 96 changes to the lowest. Another learned potential relaxed 144 more starts. DFT relaxed 4 of the proposed structures.", "known_errors": ["Against 9 binding energies of H, O and small molecules on Ru, Rh and Ir, derived from measurements, the mean absolute error was 0.33 eV (29% of the mean size) in rev-vdW-DF2, 0.49 (43%) in r²SCAN+rVV10, 0.33 (29%) in optB88-vdW and 0.29 (25%) in RPBE. In rev-vdW-DF2, all of them were too strong. RPBE's error is mostly that of NH₃ and two alkanes, which it binds too weakly or not at all. In rev-vdW-DF2, 7 differences between them of over 0.2 eV (0.61 on average) were 25% off, and 100% had the right sign. So rev-vdW-DF2 missed our pass mark (0.2 eV and 25%, with differences under 50% off and 85% right in sign). Trends between faces are barely tested. No measured case had a halogen, a precursor or a large ligand, or was on Mo or a compound.", "A random 75 early fragments were searched again, about three times as hard and from another seed. In rev-vdW-DF2 that found a state over 0.1 eV lower (3% of a mean formation energy) in 6 of them, by at most 0.8 eV. The larger ones among them had had about 50 to 65 starts on PET-MAD, where later ones have 112."], "adsorption_energy_eV": {"reaction": "cyclo[C(CH2CH3)(SiI3)CHCHCHCH](g) → cyclo[C(CH2CH3)(SiI3)CHCHCHCH]*", "rev-vdW-DF2": -1.9, "r²SCAN+rVV10": -2.27, "optB88-vdW": -1.87, "RPBE": -0.06, "range": "2.21 eV, 145% of their mean size (0.40 eV without RPBE)", "signs": "agree"}, "formation_energy_eV": {"reaction": "7 CH4(g) + SiH4(g) + 3 HI(g) → cyclo[C(CH2CH3)(SiI3)CHCHCHCH]* + 13 H2(g)", "rev-vdW-DF2": 3.1, "r²SCAN+rVV10": 3.6, "optB88-vdW": 3.02, "RPBE": 6.5, "range": "3.48 eV, 86% of their mean size (0.58 eV without RPBE)", "signs": "agree"}, "desorption": {"about": "Whole, by detailed balance with an ideal gas, assuming that every collision sticks with no barrier, on 15 sites a nm². It may react sooner. The adsorbate's atoms vibrate harmonically on a rigid slab, with imaginary modes and those under 50 cm⁻¹ raised to that, which understates the entropy of what is loosely bound.", "°C": [200, 300, 400], "rev-vdW-DF2_zero_point_change_on_adsorbing_eV": -0.01, "free_energy_of_adsorption_at_10_Pa_eV": {"rev-vdW-DF2": [-0.26, 0.08, 0.42], "r²SCAN+rVV10": [-0.63, -0.28, 0.06], "optB88-vdW": [-0.23, 0.11, 0.45]}, "log10_rate_constant_per_s": {"rev-vdW-DF2": [0.8, 4.2, 6.6], "r²SCAN+rVV10": [-3.1, 1.0, 3.9], "optB88-vdW": [1.1, 4.5, 6.9], "range": [4.2, 3.5, 3.0]}, "unbound_at_this_structure_or_too_weakly_bound_for_a_rate_in": ["RPBE"]}, "in_rev-vdW-DF2": {"bonded": "C to 1 Si (×2); C to 1 Ir (×2)", "bonds_to_the_slab_Å": {"C13–Si(s)": [1.93], "C15–Ir(s)": [2.31], "C17–Ir(s)": [2.29], "C19–Si(s)": [1.95]}, "own_bonds_Å": {"C1–C5": 1.52, "C5–C8": 1.53, "C8–Si9": 1.95, "Si9–I10": 2.48, "Si9–I11": 2.47, "Si9–I12": 2.48, "C8–C13": 1.57, "C13–C15": 1.51, "C15–C17": 1.41, "C8–C19": 1.56, "C17–C19": 1.52}, "bader_charge_e": -1.13, "bader_charges_e": {"C1": 0.02, "C5": 0.03, "C8": -0.56, "Si9": 1.86, "I10": -0.44, "I11": -0.45, "I12": -0.44, "C13": -0.59, "C15": -0.11, "C17": -0.1, "C19": -0.57}, "work_function_eV": {"clean": 4.95, "with_it": 4.84}, "d_band_centre_of_the_bonded_atoms_when_clean_eV": -2.08, "largest_move_of_a_slab_atom_Å": 0.27, "wavenumbers_cm-1": "14 18 19 49 50 56 79 83 92 125 143 166 181 226 248 284 321 362 377 398 420 437 531 594 653 689 726 755 801 844 886 913 930 945 965 1000 1046 1050 1065 1088 1110 1187 1213 1235 1258 1305 1359 1367 1372 1435 1437 2622 2934 2955 2963 2965 2997 3014 3045 3057", "poses_and_their_eV_above_it_on_the_structures_mesh": [["C to 1 Si (×2); C to 1 Ir (×2)", 0.0], ["C to 1 Si (×2); C to 1 Ir (×2)", 0.07], ["C to 1 Si (×2); C to 1 Ir (×2)", 0.08]], "structure_Å": "C1 0.00 0.00 2.97; H2 -1.00 0.29 2.63; H3 0.71 0.74 2.57; H4 0.02 0.08 4.07; C5 0.31 -1.41 2.49; H6 -0.39 -2.14 2.93; H7 0.09 -1.44 1.38; C8 1.75 -1.91 2.63; Si9 2.20 -2.12 4.52; I10 4.26 -3.47 4.83; I11 0.36 -3.32 5.66; I12 2.65 0.02 5.67; C13 1.97 -3.33 2.01; H14 1.76 -4.17 2.70; C15 3.39 -3.31 1.50; H16 4.02 -4.20 1.55; C17 3.91 -1.99 1.51; H18 4.98 -1.78 1.59; C19 2.87 -1.01 2.01; H20 3.27 -0.24 2.69; Si(s) 1.32 -3.68 0.22; Ir(s) 3.42 -2.51 -0.66; Si(s) 2.63 -0.30 0.21"}, "run_times": ["a search for a fragment's poses with the learned potential PET-MAD (116 atoms): 1,211 s on 16 vCPUs (AMD EPYC).", "relaxations with a learned potential, and not DFT (116 atoms): 20 s on one shared H100.", "rev-vdW-DF2 relaxation of a slab, 5 runs (96 to 116 atoms): 55 to 291 s each on 16 vCPUs (AMD EPYC).", "rev-vdW-DF2 single point on a slab, with a search for lower electronic states, 3 runs (96 to 116 atoms): 26 to 390 s each on 16 vCPUs (AMD EPYC).", "r²SCAN+rVV10 single point on a slab, with a search for lower electronic states, 2 runs (96 to 116 atoms): 161 to 319 s each on 16 vCPUs (AMD EPYC, Intel Xeon).", "optB88-vdW single point on a slab, with a search for lower electronic states, 2 runs (96 to 116 atoms): 31 to 47 s each on 16 vCPUs (AMD EPYC).", "RPBE single point on a slab, with a search for lower electronic states, 2 runs (96 to 116 atoms): 26 to 43 s each on 16 vCPUs (AMD EPYC).", "rev-vdW-DF2 force constants of an adsorbate by finite differences in the DFT code, 4 runs (116 atoms): 858 to 1,994 s each on 16 vCPUs (AMD EPYC, Intel Xeon)."]}